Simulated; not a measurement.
{"formula": "TaNi2Ru", "space_group": "P4/mmm", "property": "Bader charges", "method": {"name": "r²SCAN, with Bader's analysis of the density", "program": "our DFT code", "known_error": "In our tests on over 100 crystals, our DFT code's and VASP's mean charges of an element differed by 0.01 e in the median, and by about 0.3 e at most, in perchlorates, where our DFT code's match a calculation with all the electrons."}, "notes": ["A Bader charge is not an oxidation state: in a salt it's usually smaller, and in an alloy it also counts how the atoms share the space.", "Our own script averages the atoms' charges, and gives any maximum of the density on a bond between two like atoms of a non-metal or metalloid to those atoms.", "Electrons between the atoms, as in an electride, count as an atom's unless the density has a maximum there.", "The values leave out spin–orbit coupling."], "caution": "The crystal's structure or ground state is in some doubt; see the notes after the results.", "structure": {"cell": {"a": 3.67, "c": 3.826}, "sites": [["Ta", "1a", 0, 0, 0], ["Ni", "2e", 0, 0.5, 0.5], ["Ru", "1c", 0.5, 0.5, 0]], "relaxed_in": "r²SCAN", "starting_structure": "a calculated one, made by putting other elements into a structure from the Materials Project or the Crystallography Open Database and relaxing it with the learned potential PET-OMat"}, "values": {"mean_charges_e": {"Ta": 1.38, "Ni": -0.35, "Ru": -0.68}, "mean_basin_volumes_Å3": {"Ta": 12.4, "Ni": 11.8, "Ru": 15.6}}, "ground_state": {"method": "r²SCAN", "program": "our DFT code", "energy_above_hull_meV_per_atom": 0, "magnetic_order": "ferromagnetic", "kind_of_order_is_decided_in_this_method": false}, "notes_on_the_results": {"notes": ["The remaining notes are on the crystal's structure and ground state.", "The magnetic order is undecided, since the lowest states are too close to rank with confidence. DFT often gives a metal weak moments that the real one lacks, so this one's may not be real."]}, "run_times": {"this_property": ["Our DFT code, r²SCAN single point with Bader charges (4 atoms, 3,888 k-points, spin-polarised): 85 s on 4 vCPUs (AMD EPYC)."]}}